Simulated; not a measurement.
{"guest": "Nb", "face": "IrSi(011)", "about": "Nb in place of Ir, from the face inwards. That bears on whether it gathers at the face of a growing film of IrSi, or is buried in it. The face was cut from the crystal with a = 5.56, b = 3.29, c = 6.27 Å, with Si outermost.", "method": "Plane-wave PAW DFT in VASP 6.6.1, with its usual datasets at 450 eV. rev-vdW-DF2 made the structures, from the proposals of the learned potential PET-MAD. RPBE, BEEF-vdW and r²SCAN+rVV10 are single points on those, with all lengths scaled to each one's own lattice. The face is an ideal one, in a small cell with no other defect, and energies are electronic unless they say otherwise. The slab is Ir32Si32, 10.3 Å thick with its lowest 20 atoms held, in a cell of 0.79 nm² by 24.1 Å. Its k-mesh is 3×3 for structures and 4×4 shifted for energies, which are extrapolated from a Gaussian smearing of 0.2 eV, and have a dipole correction. The slab's runs have no spin, and each state was tested for a magnet from one start in rev-vdW-DF2. Against rev-vdW-DF2's, lengths are +0.6% in RPBE, +0.3% in BEEF-vdW, -0.5% in r²SCAN+rVV10. The guest is counted from solid Nb, and the atom that it replaces from solid Ir, which needn't be in equilibrium with this compound.", "search": "One Ir atom was replaced in each of 3 of its planes. At each site, PET-MAD relaxed 32 starts up to 1.5 Å off the site, and DFT the lowest one or two that stayed within 2.4 Å of it and left the other atoms on theirs. Any structure in which whole planes of the film had slid was set aside, even if lower, since these values are for the unfaulted film. The guest may be lower between the atoms, on top of the face, or where a neighbour has filled the site, none of which is sought here, and nor is any barrier.", "known_errors": ["Our check against measurements, mostly quoted ones, had only lone atoms in pure metals, with no halogen and only two on a lattice site. It added the interstitials' zero-point energies. For the deepest H's energy against the enthalpy of solution in the bulk, in 14 cases (H), rev-vdW-DF2 was off by a mean 0.11 eV (24% of their mean size), and by 21% in the changes between them, which met our mark. The first figure is 42% in RPBE, 52% in BEEF-vdW and 23% in r²SCAN+rVV10. For the face's state against the deepest, beside the enthalpy of segregation, in 15 cases (C, S, Si and H), rev-vdW-DF2 was off by a mean 0.29 eV (23% of their mean size), and by 56% in the changes between them, which missed our mark. The first figure is 25% in RPBE, 25% in BEEF-vdW and 30% in r²SCAN+rVV10. Those on a lattice site were off by 0.70 eV (50%) and 0.75 eV (79%), against measurements that we had marked beforehand as weak.", "In random samples, the differences between a case's states and tops moved by a mean 0.01 eV (1% of their mean size) and at most 0.10 eV, in 174 cases, with two more k-points each way in rev-vdW-DF2. Lone atoms' formation energies then moved by a mean 0.01 eV (1% of their mean size) and at most 0.14 eV, in 171 cases. The Bader charges' grid wasn't tested.", "Our DFT code, a second code with its own datasets, differed on the energies between states and tops by a mean 0.02 eV (1% of their mean size) and at most 0.14 eV, in 122 cases, and in r²SCAN+rVV10 by a mean 0.02 eV (1% of their mean size) and at most 0.15 eV, in 122 cases. It didn't repeat the formation energies.", "On lattice sites, a larger slab moved those differences in rev-vdW-DF2 by a mean 0.11 eV (13% of their mean size) and at most 0.53 eV, in 18 cases, and the formation energies by a mean 0.09 eV (5% of their mean size) and at most 0.59 eV, in 20 cases.", "Between the atoms, a larger slab moved those differences in rev-vdW-DF2 by a mean 0.08 eV (4% of their mean size) and at most 0.37 eV, in 9 cases, and the formation energies by a mean 0.05 eV (4% of their mean size) and at most 0.20 eV, in 9 cases.", "With three times the starts, on the same potential, 1 of 119 states and 1 of 15 tops were new or over 0.05 eV lower."], "sites": [{"site_under_the_outermost_atoms_Å": 0.6, "the_guest_lies": "in the site", "formation_energy_eV": {"rev-vdW-DF2": 1.04, "RPBE": 1.15, "BEEF-vdW": 1.17, "r²SCAN+rVV10": 1.1, "range": "0.13 eV, 12% of their mean size", "signs": "agree"}, "energy_over_that_at_3.5_Å_eV": {"rev-vdW-DF2": 0.37, "RPBE": 0.42, "BEEF-vdW": 0.37, "r²SCAN+rVV10": 0.35, "range": "0.07 eV, 19% of their mean size", "signs": "agree"}, "in_rev-vdW-DF2": {"move_off_the_site_Å": 0.48, "height_over_the_clean_face's_outermost_atoms_Å": -0.12, "nearest_neighbours_Å": {"Si": [2.51, 2.61, 2.61, 2.66, 2.72], "Ir": [2.62, 2.95, 2.98]}, "bader_charge_e": 1.02, "largest_move_of_a_film_atom_Å": 0.26, "it_and_its_neighbours_Å": "Nb 0.00 0.00 -0.12; Si 0.95 -2.32 0.08; Si 2.11 -0.68 -1.50; Si -2.50 -0.72 0.12; Ir 2.01 1.61 -0.62; Si -0.15 2.17 -1.66; Si -0.27 -1.26 -2.52; Ir -2.41 1.56 -0.83; Ir -1.31 -2.60 -0.76"}}, {"site_under_the_outermost_atoms_Å": 0.8, "the_guest_lies": "in the site", "formation_energy_eV": {"rev-vdW-DF2": 0.84, "RPBE": 0.97, "BEEF-vdW": 1.04, "r²SCAN+rVV10": 0.93, "range": "0.20 eV, 21% of their mean size", "signs": "agree"}, "energy_over_that_at_3.5_Å_eV": {"rev-vdW-DF2": 0.17, "RPBE": 0.25, "BEEF-vdW": 0.25, "r²SCAN+rVV10": 0.17, "range": "0.08 eV, 38% of their mean size", "signs": "agree"}, "in_rev-vdW-DF2": {"move_off_the_site_Å": 0.28, "height_over_the_clean_face's_outermost_atoms_Å": -0.7, "nearest_neighbours_Å": {"Si": [2.55, 2.56, 2.61, 2.66, 2.77], "Ir": [2.65, 2.81, 2.85, 2.87]}, "bader_charge_e": 1.15, "largest_move_of_a_film_atom_Å": 0.38, "it_and_its_neighbours_Å": "Nb 0.00 0.00 -0.70; Si -2.34 0.56 0.12; Si -1.22 2.12 -1.44; Si 2.38 0.46 -1.66; Ir 1.14 2.39 -0.66; Si 0.01 -2.48 0.26; Si -1.35 -1.39 -2.68; Ir -2.14 -1.81 -0.49; Ir 2.23 -1.78 -0.60; Ir 0.98 -0.88 -3.25"}}, {"site_under_the_outermost_atoms_Å": 3.5, "the_guest_lies": "in the site", "formation_energy_eV": {"rev-vdW-DF2": 0.67, "RPBE": 0.73, "BEEF-vdW": 0.79, "r²SCAN+rVV10": 0.75, "range": "0.12 eV, 16% of their mean size", "signs": "agree"}, "in_rev-vdW-DF2": {"move_off_the_site_Å": 0.21, "height_over_the_clean_face's_outermost_atoms_Å": -3.31, "nearest_neighbours_Å": {"Si": [2.59, 2.59, 2.63, 2.64, 2.67, 2.69], "Ir": [2.69, 2.7, 2.81, 2.88, 3.15]}, "bader_charge_e": 1.18, "largest_move_of_a_film_atom_Å": 0.29, "it_and_its_neighbours_Å": "Nb 0.00 0.00 -3.31; Si 2.45 -0.54 -2.68; Si 1.22 0.45 -5.55; Si 1.20 -2.02 -4.50; Si 0.08 2.53 -2.56; Si -2.30 -0.48 -4.57; Ir -1.16 -2.39 -3.69; Si -0.90 -1.65 -1.38; Ir -0.90 0.80 -0.89; Ir -2.14 1.81 -3.55; Ir 2.19 1.86 -3.60; Ir 1.32 -1.10 -0.67"}}], "run_times": ["rev-vdW-DF2 single points on a crystal at several volumes in VASP, 3 runs (1 to 8 atoms): 359 to 931 s each on 16 vCPUs (AMD EPYC).", "RPBE single points on a crystal at several volumes in VASP, 3 runs (1 to 8 atoms): 25 to 225 s each on 16 vCPUs (AMD EPYC, Intel Xeon).", "BEEF-vdW single points on a crystal at several volumes in VASP, 3 runs (1 to 8 atoms): 226 to 875 s each on 16 vCPUs (AMD EPYC, Intel Xeon).", "r²SCAN+rVV10 single points on a crystal at several volumes in VASP, 3 runs (1 to 8 atoms): 80 to 589 s each on 16 vCPUs (AMD EPYC).", "a search with the learned potential PET-MAD, 4 runs (64 atoms): 47 to 78 s each on 16 vCPUs (AMD EPYC).", "rev-vdW-DF2 relaxation of a slab in VASP, with the learned potential PET-MAD choosing the steps, 5 runs (64 atoms): 867 to 1,583 s each on 16 vCPUs (AMD EPYC, Intel Xeon).", "rev-vdW-DF2 single point on a slab in VASP, with Bader's charges by critic2, 4 runs (64 atoms): 582 to 745 s each on 16 vCPUs (AMD EPYC, Intel Xeon).", "RPBE, BEEF-vdW and r²SCAN+rVV10 single points on a slab in VASP, 4 runs (64 atoms): 1,729 to 3,160 s each on 16 vCPUs (AMD EPYC, Intel Xeon).", "rev-vdW-DF2 test for spin in VASP, 4 runs (64 atoms): 1,202 to 1,306 s each on 16 vCPUs (AMD EPYC)."]}